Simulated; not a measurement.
{"formula": "NpBe2Si2", "space_group": "P4/nmm", "property": "orbital make-up of the electronic states", "method": {"name": "r²SCAN, with Löwdin's projections of the states", "program": "our DFT code", "known_error": "In our tests on 61 crystals, our DFT code and VASP agreed within 0.05 eV on a centre and 1 point on a share nine times in ten, but another choice of orbitals often changes a share by 10 to 60% of itself, and typically moves a centre by 0.1 eV, or by 0.3 for an early metal's d and 0.7 for a metal's p."}, "notes": ["Our DFT code projects the states on free atoms' orbitals, made orthogonal by Löwdin's method, and our own script averages over energy, so counts and shares are approximate.", "A shell's centre is the mean energy of the middle 80% of its filled states, over all its element's atoms, and its marks are the means around their 10% and 90% points. Its count includes its share of the bonds, so a formally empty shell has one too.", "Energies are from the Fermi level, and states are counted down to −12 eV, or −17 for Np 6d and Si 3p. A shell may have gaps between its marks, so its centre is a mean and needn't be a level. Weight in a distant band can pull a mark far out, and the centre too.", "In reality the 5f states of Np are much changed by spin–orbit coupling and by correlation, which are left out, so their figures are only a rough guide.", "Densities of states are of both spins, and are converged to about 5%, except beside narrow peaks and in dips. Those at the Fermi level are averaged over about 0.1 eV, so beside a steep edge they take in its tail.", "The rest of the states lies in shells that aren't named, such as most elements' outer s, or in no orbital, as between the atoms. Most metals' empty p shells aren't projected on, so their neighbours' counts and shares take in part of that weight.", "The d shell of Np is wide enough to take in part of the neighbours' states, so its weight in the filled states and at the Fermi level can be too high.", "The remaining notes are on the crystal's structure and ground state.", "A partly filled 5f shell has several states in r²SCAN, and a calculation can end in one that is up to 0.1 eV per atom above the lowest, with another gap and another ranking of the magnetic orders. In our tests, r²SCAN's volumes for metals with moments on uranium, plutonium or americium ran from 6% too small to 15% too large.", "The ground state's moments on neptunium are the spins alone, without the orbital moments that spin–orbit coupling brings. The real moments on neptunium, and their order, may be quite different, and in many such metals they vanish.", "DFT can miss strong correlation in the 5f bands of neptunium, so the real states at the Fermi level may be quite different.", "r²SCAN can give a metal moments that are too large, or that the real one lacks, and can choose the wrong order."], "caution": "The crystal's structure or ground state is in some doubt; see the notes after the results.", "values": {"filled_shells": {"Np 6d": {"electrons_per_atom": 2.6, "centre_eV": -3.97, "lower_mark_eV": -9.1, "upper_mark_eV": -0.9}, "Np 5f": {"electrons_per_atom": 4.2, "centre_eV": -1.14, "lower_mark_eV": -2.2, "upper_mark_eV": -0.6}, "Si 3p": {"electrons_per_atom": 2.5, "centre_eV": -4.05, "lower_mark_eV": -7.5, "upper_mark_eV": -1.6}}, "states_at_the_fermi_level_per_eV_per_atom": 0.33, "mean_states_per_eV_per_atom_in_ranges_from_the_fermi_level": {"−1.5 to 0 eV": 0.62, "−0.3 to 0 eV": 0.28, "0 to 0.3 eV": 0.41, "0 to 1.5 eV": 0.77}, "shares_at_the_fermi_level_percent": {"Np 5f": 47, "Np 6d": 18, "Si 3p": 14, "the rest": 21}, "states_at_the_fermi_level_per_eV_per_atom_of_its_element": {"Np 6d": 0.29, "Np 5f": 0.77, "Si 3p": 0.11}}, "structure": {"origin_choice": 2, "cell": {"a": 3.928, "c": 9.301}, "sites": [["Np", "2c", 0.25, 0.25, 0.2511], ["Be", "2a", 0.75, 0.25, 0], ["Be", "2c", 0.25, 0.25, 0.6278], ["Si", "2b", 0.75, 0.25, 0.5], ["Si", "2c", 0.25, 0.25, 0.8696]], "relaxed_in": "r²SCAN", "starting_structure": "a calculated one from the Open Quantum Materials Database"}, "ground_state": {"method": "r²SCAN", "program": "our DFT code", "energy_above_hull_meV_per_atom": 16, "magnetic_order": "ferromagnetic", "kind_of_order_is_decided_in_this_method": false}, "notes_on_the_results": {"notes": ["Within 1.5 eV of the Fermi level the density of states, per eV and atom and averaged over about 0.1 eV, is highest (1.29) at +0.75 eV. It stays above half of that from +0.43 to +1.08 eV. Within 1.5 eV of the Fermi level it is lowest (0.25) at −0.35 eV.", "The remaining notes are on the crystal's structure and ground state.", "The magnetic order is undecided, since an order that lay near or below parallel spins in rougher runs has no final run on this structure.", "A distortion to a lower symmetry strains the crystal by up to 0.3%, which is averaged out in the structure that is given."]}, "run_times": {"this_property": ["Our DFT code, r²SCAN single point with density of states (20 atoms, 196 k-points, 1,008-point k-mesh for the density of states, spin-polarised): 55 s on 16 vCPUs (AMD EPYC)."]}}